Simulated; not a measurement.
{"formula": "TaC", "space_group": "Fm-3m", "property": "core-level binding energy in X-ray photoemission", "of": {"line": "C 1s"}, "method": {"name": "HSE06 without the valence electrons' spin–orbit coupling, with a core electron lifted to the Fermi level on one atom in a supercell of 32 atoms, and the valence electrons relaxed (ΔSCF)", "program": "dft", "known_error": "In our tests without moments, this calculation in HSE06 missed 25 measured lines of B to Ti by 0.45 eV on average, mostly on the low side."}, "notes": ["The energies are the calculation's own, with no measured line to set their scale. In the supercell, the DFT code's search for a lower state of the electrons was off. Satellites, vibrations and surfaces are left out."], "values": {"binding_energy_from_the_fermi_level_eV": 282.68, "counted_from": "the Fermi level"}, "structure": {"cell": {"a": 4.462}, "sites": [["Ta", "4a", 0, 0, 0], ["C", "4b", 0.5, 0.5, 0.5]], "relaxed_in": "r²SCAN", "starting_structure": "a measured one from the Crystallography Open Database"}, "ground_state": {"method": "r²SCAN", "program": "dft", "energy_above_hull_meV_per_atom": 0, "magnetic_order": "none"}, "notes_on_the_results": {"notes": ["The same calculation in plain r²SCAN gives 282.91 eV. Part of that difference is the core's own, and alike in all of the element's crystals.", "The energies include −0.20 eV, by which a finer search of the k-points moves their zero in the ground state's own functional."]}, "run_times": {"this_property": ["HSE06 single point (2 atoms, 1,024 k-points): 9 s on 16 vCPUs (Intel Xeon).", "HSE06 ΔSCF core-level binding energy from a ground state and a spin-polarised core-hole run (32 atoms, 4×4×4 k-mesh): 3.2 min on 16 vCPUs (Intel Xeon).", "r²SCAN single point (2 atoms, 1,024 k-points): 5 s on 4 vCPUs (Intel Xeon).", "r²SCAN ΔSCF core-level binding energy from a ground state and a spin-polarised core-hole run (32 atoms, 4×4×4 k-mesh): 11 s on 16 vCPUs (Intel Xeon).", "Together these used 57 vCPU-minutes."]}}